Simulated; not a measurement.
{"formula": "Cd(NH3)2Cl2", "space_group": "C2/m", "property": "relaxed structure and formation energy", "method": {"name": "r²SCAN+rVV10", "program": "dft", "known_error": "On molecular and organic crystals with hydrogen in our tests, none with a Hubbard U, it put 14 formation energies 0.1 eV per atom below their measured enthalpies, and made volumes 5% too small, on average. Its competing phases and elements may have used any of our builds. Put on one zero, their energies agreed within 0.13 meV per atom in nine of ten, but about one magnetic run in fifty ended in another state."}, "notes": ["The hull is built from a list of measured and predicted phases of these elements, in the same method. Most of those were relaxed by a learned potential and then loosely by DFT, which in a few left the potential's cell as it was.", "The formation energy leaves out zero-point energy, which matters with so much hydrogen, and in our tests those of compounds rich in N–H bonds lay 0.06 to 0.19 eV per atom below their measured enthalpies.", "A label such as H1 counts that element's sites, in the structure's order.", "The formation energy is relative to hcp Cd, N₂ molecules, H₂ molecules and Cl₂ molecules.", "The gap in r²SCAN+rVV10 is typically 20 to 30% too narrow, by our tests."], "values": {"formation_energy_eV_per_atom": -0.738, "energy_above_hull_meV_per_atom": 0, "cohesive_energy_eV_per_atom": 3.24, "band_gap_eV": 4.15, "gap_is_direct": false, "least_direct_gap_eV": 4.16, "density_g_per_cm3": 2.77, "volume_Å3_per_atom": 11.84, "magnetic_order": "none", "dimensions_of_bonding": 1, "is_polar": false, "nearest_neighbours_Å": {"N–H": 1.02, "Cd–N": 2.25, "H–Cl": 2.45}, "neighbours": {"Cd": "2 N at 2.25 Å (180° apart) and 4 Cl at 2.72 Å [CdN₂Cl₄ octahedron, angles 87 to 93°]", "N": "3 H at 1.02 Å and 1 Cd at 2.25 Å", "H1": "1 N at 1.02 Å, facing 2 Cl at 2.82 Å (N–H···Cl 125°)", "H2": "1 N at 1.02 Å, facing 1 Cl at 2.45 Å (N–H···Cl 159°)", "Cl": "2 H at 2.45 Å (bonded to other atoms) and 2 Cd at 2.72 Å (Cd–Cl–Cd 93°)"}, "shortest_distances_of_other_pairs_Å": {"Cd–Cd": 3.95}, "lowest_mixture_of_other_formulas": [{"formula": "NH4Cl", "space_group": "P-43m", "share_of_atoms": 0.682, "formation_energy_eV_per_atom": -0.706, "structure_is_from": "the Materials Project"}, {"formula": "NH4CdCl3", "space_group": "Pnma", "share_of_atoms": 0.204, "formation_energy_eV_per_atom": -0.954, "structure_is_from": "the Materials Project"}, {"formula": "Cd", "share_of_atoms": 0.068}, {"formula": "N2", "space_group": "P4_2/mnm", "share_of_atoms": 0.045, "formation_energy_eV_per_atom": -0.047, "structure_is_from": "the Materials Project"}], "energy_above_that_mixture_meV_per_atom": -60}, "measured": ["Measured on CdCl2(NH3)2 (Cmmm): formation enthalpy -152 kcal/mol (298 K).", "Measured on CdCl2(NH3)2 (Cmmm): formation enthalpy -152 kcal/mol, or -0.5992 eV/atom (298 K)."], "structure": {"cell": {"a": 8.189, "b": 8.062, "c": 3.946, "beta": 90.28}, "sites": [["Cd", "2a", 0, 0, 0], ["N", "4i", 0.2752, 0, 0.0131], ["H", "4i", 0.327, 0, 0.7796], ["H", "8j", 0.1801, 0.3987, 0.8623], ["Cl", "4h", 0, 0.2314, 0.5]], "relaxed_in": "r²SCAN+rVV10", "before_relaxation": {"source": "a calculated one from the Materials Project", "space_group": "C2", "cell": {"a": 8.631, "b": 8.353, "c": 4.05, "beta": 92.02}, "sites": [["Cd", "2a", 0, 0, 0], ["N", "4c", 0.2363, 0.487, 0.9662], ["H", "4c", 0.1848, 0.5921, 0.892], ["H", "4c", 0.1873, 0.4536, 0.1818], ["H", "4c", 0.2027, 0.4019, 0.7945], ["Cl", "2b", 0, 0.2284, 0.5], ["Cl", "2b", 0, 0.7753, 0.5]]}}, "notes_on_the_results": {"notes": ["DFT reaches this structure both by itself and after a learned potential has taken the relaxation's first steps. No distortion of lower symmetry was looked for, except any that an order of spins or orbitals brings, so the crystal may be unstable against one.", "The crystal's relaxation began in space group C2 with 11 atoms in the primitive cell, and ended within 0.03 Å of the higher symmetry of space group C2/m.", "Through its 2 N and 4 Cl, Cd shares edges with 2 Cd.", "The strongest bonds, judged by their lengths, form chains, and the shortest contact between those is H–Cl at 2.45 Å. Between atoms other than H it is N–Cl at 3.43 Å.", "No other structure of this formula was found to lie lower.", "No moments survive from a start with parallel spins.", "The band gap is indirect, from the zone-boundary point k = (1, 0, −0.5) to Γ. The least direct gap lies at Γ. Here k is in the reciprocal axes of the conventional cell."]}, "run_times": {"relaxation_and_ground_state": ["r²SCAN+rVV10 single point, 2 runs (11 atoms, 64 k-points, spin-polarised): 10 s each on 4 vCPUs (AMD EPYC).", "r²SCAN+rVV10 relaxation, 3 runs (11 atoms): from 4 s (64 k-points, 2 steps) to 11 s (64 k-points, 10 steps) on 16 vCPUs, summing to 23 s.", "r²SCAN+rVV10 relaxation, 2 runs (11 atoms): 9 s (40 k-points, 6 steps) and 11 s (48 k-points, 7 steps) on 4 vCPUs (AMD EPYC).", "r²SCAN+rVV10 single point with band energies (11 atoms, 64 k-points, bands at 114 k-points): 7 s on 16 vCPUs (AMD EPYC).", "r²SCAN+rVV10 single point with band energies (11 atoms, 64 k-points, bands at 10 k-points): 8 s on 4 vCPUs (Intel Xeon).", "Together these used 11 vCPU-minutes."]}}